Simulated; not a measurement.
{"formula": "Pd2Br6Cl", "space_group": "C2/c", "property": "orbital make-up of the electronic states", "method": {"name": "r²SCAN+rVV10, with Löwdin's projections of the states", "program": "our DFT code", "known_error": "In our tests on 61 crystals, our DFT code and VASP agreed within 0.05 eV on a centre and 1 point on a share nine times in ten, but another choice of orbitals often changes a share by 10 to 60% of itself, and typically moves a centre by 0.1 eV, or by 0.3 for an early metal's d and 0.7 for a metal's p."}, "notes": ["Our DFT code projects the states on free atoms' orbitals, made orthogonal by Löwdin's method, and our own script averages over energy, so counts and shares are approximate.", "A shell's centre is the mean energy of the middle 80% of its filled states, over all its element's atoms, and its marks are the means around their 10% and 90% points. Its count includes its share of the bonds, so a formally empty shell has one too.", "Energies are from the valence-band top, and states are counted down to −12 eV, or −17 for Br 4p and Cl 3p. A shell may have gaps between its marks, so its centre is a mean and needn't be a level. Weight in a distant band can pull a mark far out, and the centre too.", "The shares of the highest filled and the lowest empty state are means over any states that are degenerate with them. Those within 0.3 eV can differ, since a flatter band nearby can outweigh that state.", "The rest of the states lies in shells that aren't named, such as most elements' outer s, or in no orbital, as between the atoms. Most metals' empty p shells aren't projected on, so their neighbours' counts and shares take in part of that weight.", "These states are calculated without spin–orbit coupling, which would split Br 4p.", "The remaining notes are on the crystal's structure and ground state.", "r²SCAN+rVV10 can choose the wrong magnetic order, or give one to a crystal that really has none."], "caution": "The crystal's structure or ground state is in some doubt; see the notes after the results.", "values": {"filled_shells": {"Pd 4d": {"electrons_per_atom": 8.7, "centre_eV": -3.46, "lower_mark_eV": -5.3, "upper_mark_eV": -1.4}, "Br 4p": {"electrons_per_atom": 5.2, "centre_eV": -3.03, "lower_mark_eV": -5.4, "upper_mark_eV": -1.0}, "Cl 3p": {"electrons_per_atom": 5.3, "centre_eV": -2.39, "lower_mark_eV": -5.3, "upper_mark_eV": -1.0}}, "shares_within_0.3_eV_of_the_valence_band_top_percent": {"Br 4p": 62, "Pd 4d": 33, "Cl 3p": 2, "the rest": 3}, "shares_within_0.3_eV_of_the_conduction_band_bottom_percent": {"Br 4p": 57, "Pd 4d": 38, "Cl 3p": 2, "the rest": 3}, "shares_of_the_highest_filled_state_percent": {"Br 4p": 66, "Pd 4d": 31, "Cl 3p": 2, "the rest": 2}, "shares_of_the_lowest_empty_state_percent": {"Br 4p": 53, "Pd 4d": 43, "Cl 3p": 1, "the rest": 4}}, "structure": {"cell": {"a": 14.82, "b": 10.729, "c": 6.751, "beta": 112.18}, "sites": [["Pd", "8f", 0.242, 0.0827, 0.4859], ["Br", "8f", 0.133, 0.0717, 0.046], ["Br", "8f", 0.1435, 0.2536, 0.5457], ["Br", "8f", 0.1575, 0.4182, 0.093], ["Cl", "4e", 0, 0.5947, 0.25]], "relaxed_in": "r²SCAN+rVV10", "starting_structure": "a calculated one from the Alexandria database"}, "ground_state": {"method": "r²SCAN+rVV10", "program": "our DFT code", "energy_above_hull_meV_per_atom": 87, "magnetic_order": "antiferromagnetic", "kind_of_order_is_decided_in_this_method": false}, "notes_on_the_results": {"notes": ["The remaining notes are on the crystal's structure and ground state.", "The magnetic order is undecided, since the lowest states are too close to rank with confidence.", "The gap depends on the order: in r²SCAN+rVV10 and on the same k-points, another state, with a net moment of 1.0 μB per formula unit, has a gap that is 0.07 eV narrower.", "In r²SCAN+rVV10, a gap as narrow as this crystal's is often half the real one, or less."]}, "run_times": {"this_property": ["Our DFT code, r²SCAN+rVV10 single point with density of states (36 atoms, 60 k-points, 252-point k-mesh for the density of states, spin-polarised): 8.5 min on 16 vCPUs (Intel Xeon)."]}}